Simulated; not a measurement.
{"reaction": "[Ga(C₂H₄NO₂)₂(H₂O)₂]⁺ + C₂H₄NO₂⁻ ⇌ [Ga(C₂H₄NO₂)₃] + 2 H₂O", "what": "Binding of C₂H₄NO₂⁻, to give Ga(III) with 3 × glycinate, at a net charge of 0", "ligand": {"name": "glycinate", "as_a_neutral_molecule": "C₂H₅NO₂", "SMILES_without_its_movable_protons,_and_with_its_donors_numbered": "[NH2:1]CC([O-:2])=[O:3]"}, "about": "An equilibrium in water at 25 °C and infinite dilution, of the sort that decides what wet etches, cleans and polishes dissolve and keep in solution. A complex here has one central atom, and is given in its lowest form found, with whatever number of bound waters that has. Ions and ligands are crossed to fill series, so many of these species would really precipitate, polymerise or react further, or form too slowly to be seen, and none of that is considered.", "series": ["Binding of C₂H₄NO₂⁻, to give M(III) with 3 × glycinate, at a net charge of 0", "Binding of L, with a charge of −1, to give Ga(III) with 3 × L, at a net charge of 0", "Binding of C₂H₄NO₂⁻, to give Ga(III) with n × glycinate, at a net charge of +3 − n"], "method": {"solvent": "There are two models of the water, both inside a continuum. The fuller one gives each solute 12 explicit outer waters, beyond any that are bound to its centre. The other has no outer waters. The continuum has no hydrogen bonds, and hydrates small or highly charged ions too weakly, so without outer waters a reaction that neutralises charge is often too favourable by many powers of ten.", "structures": "The learned potential OrbMol-v2, with a cheap continuum and corrections from DFT, searched the number of bound waters, the donors, the protons' places, the shape and the conformation. The lowest forms were then relaxed in B3LYP-D4 by PySCF, in C-PCM water with SMD's radii, with def2-SVP on H to F, def2-TZVP on heavier atoms (less the main groups' f functions), and diffuse functions on N, chalcogens and halogens. They were ranked by their free energy in ωB97M-V, the main method, less 8 kJ/mol for each bound water, which is our estimate of its gain from outer waters. The lowest was given outer waters, as were any close second and any likely form with one or two more bound waters, which may last only among outer ones. The lowest of those was then taken, by that method and the potential's vibrations, or by DFT's own where those were in doubt. It's used in every method. The model with no outer waters uses the form from which that cluster was begun, which needn't be its own lowest. Except under its clusters, a species is described below as it is with no outer waters.", "outer_waters": "The learned potential searched about 250 arrangements of the outer waters on that form, and B3LYP-D4 relaxed the whole of the likeliest cluster in which the solute keeps its protons and ligands. Its vibrations are from one-sided differences of DFT's forces, less the potential's estimate of their anharmonic error. A solute X has the chemical potential of X(H₂O)₁₂, less that of (H₂O)₁₂ at a twelfth of the liquid's concentration. One minimum so stands for the liquid's many arrangements. Bound waters may come off as it relaxes, which leaves more than 12 outer ones, and those further ones are subtracted at water's own chemical potential. The solute's conformation isn't searched again among the waters, so it may keep an inner hydrogen bond that they would really open. A free ligand, or an ion with only water's ligands, usually has the mean of two or three independent searches. Any CCSD(T) value with outer waters is ωB97M-V's, plus what CCSD(T) changes in the reaction without them, in which each proton is for this counted as H₃O⁺ less H₂O. There is none if a species has another form among the waters.", "free_energies": "All methods share the terms for nuclear motion: a rigid rotor with B3LYP-D4's unscaled harmonic vibrations, from differences of its forces, with Grimme's free-rotor entropy for modes under about 100 cm⁻¹. Small imaginary wavenumbers, which waters' nearly free turns often give, count as real. The terms include the spin's multiplicity and the symmetry number, which for a complex and its clusters is that of its donors on the nearest ideal polyhedron, halved if it's chiral and its ligand isn't. A linear complex has the whole molecule's, if that is larger. Other forms, conformers and orbital degeneracy aren't counted. Solutes are at 1 mol/L, and water is the pure liquid.", "energies": "Final energies are single points by PySCF, in the def2-TZVPD basis with density fitting, in SMD's continuum of water at 25 °C, with SMD18's radii for Br and I and at least 2 Å for each metal. Elements past Kr have def2's scalar-relativistic core potentials, and there is no other relativity, no spin–orbit coupling and no counterpoise correction. The second continuum is C-PCM, with 1.2 times the van der Waals radii (1.32 Å for H, and at least 2.4 Å for metals) and no surface tensions. The values in a vacuum are on the same structures. There most ions with two or more negative charges don't bind their last electrons, which only the basis holds in.", "water": "With outer waters, a water molecule's chemical potential is the step from (H₂O)₁₂ to (H₂O)₁₃, by the means of about 16 searches of each. Without them, it's that of one molecule in the continuum, at 55.34 mol/L.", "properties": "Charges, spins and Wiberg's bond orders are of ωB97M-V's orbitals in SMD, in intrinsic atomic orbitals that are built on the free atoms' Hartree–Fock orbitals. The frontier levels are that calculation's too, where the lowest empty one is often a diffuse state, and the dipole is about the centre of mass.", "tests": "Of 464 species that were searched again with twice the starts, 13 came out over 14 kJ/mol lower with outer waters, which is 2.5 powers of ten in a constant, and 13 as much higher. The largest fall was 25 kJ/mol. Of 925 searches of outer waters on ions that had several, 1 ended over 25 kJ/mol above their middle one, or the lower of two. Such a stray is left out, but wouldn't be noticed in a complex with a ligand, which nearly always has only one. In 189 reactions with no outer waters, ωB97M-V/def2-QZVPPD was 2.9 kJ/mol from the main method on average (4.2% of their free energies' mean size). In 189 reactions with no outer waters, ωB97M-V by Psi4 was 0.9 kJ/mol from the main method on average (1.3% of their free energies' mean size).", "runs": "The runs below include those on rival forms, whose warnings needn't apply to the forms that are used."}, "results": [{"model": "with 12 outer waters", "equation": "[Ga(C₂H₄NO₂)₂(H₂O)₂]⁺ + C₂H₄NO₂⁻ ⇌ [Ga(C₂H₄NO₂)₃] + 2 H₂O", "known_error": "Against 553 binding constants that were measured, or follow from measured constants, ωB97M-V's values with 12 outer waters were 2.5 powers of ten off on average (50% of their mean size), with a mean error of +1.8. The other methods' average misses were: PBE0-D3(BJ) 3.3, r²SCAN-D4 2.9, CCSD(T) 2.5 (on 131). Between like-charged cases that differ only in the ion or the ligand, the 2741 changes were off by 67% of their measured mean size, and 92% of the 1754 of a power of ten or more had the right sign. Within one oxidation state, the 2708 changes were off by 67% of their measured mean size, and 92% of the 1736 of a power of ten or more had the right sign. The check of ωB97M-V, whose marks were 2 powers of ten, 50% and 85%, was missed. For the 172 with a ligand that we class, like this one, as binding by two donors, the mean error was +2.3, with a standard deviation of 1.8. For the 47 with this case's charges, the mean error was +0.0, with a standard deviation of 2.1. For the 7 with this ion, the mean error was +3.3, with a standard deviation of 3.2. For the 20 with this ligand, the mean error was +0.5, with a standard deviation of 1.9.", "scatter": "Independent searches of one solute's outer waters scatter by about 6 kJ/mol, which here is a standard deviation of about 1.5 in the value.", "log₁₀ K of binding": {"ωB97M-V": 9.1, "PBE0-D3(BJ)": 9.7, "r²SCAN-D4": 7.8}, "agreement": "The 3 methods agree in sign, and span 1.9, or 21% of ωB97M-V's value. They share the structures and the model of the water, whose errors aren't in that spread."}, {"model": "with no outer waters", "equation": "[Ga(C₂H₄NO₂)₂(H₂O)₂]⁺ + C₂H₄NO₂⁻ ⇌ [Ga(C₂H₄NO₂)₃] + 2 H₂O", "known_error": "Against 553 binding constants that were measured, or follow from measured constants, ωB97M-V's values with no outer waters were 9.3 powers of ten off on average (185% of their mean size), with a mean error of +9.3. The other methods' average misses were: PBE0-D3(BJ) 10.0, r²SCAN-D4 10.1, LC-ωPBE-D3(BJ) 10.4, CCSD(T) 9.1 (on 188). Between like-charged cases that differ only in the ion or the ligand, the 2741 changes were off by 121% of their measured mean size, and 93% of the 1754 of a power of ten or more had the right sign. Within one oxidation state, the 2708 changes were off by 120% of their measured mean size, and 93% of the 1736 of a power of ten or more had the right sign. The check of ωB97M-V, whose marks were 2 powers of ten, 50% and 85%, was missed. For the 172 with a ligand that we class, like this one, as binding by two donors, the mean error was +9.8, with a standard deviation of 4.6. For the 47 with this case's charges, the mean error was +7.4, with a standard deviation of 4.2. For the 7 with this ion, the mean error was +16.2, with a standard deviation of 8.6. For the 20 with this ligand, the mean error was +7.0, with a standard deviation of 3.0.", "log₁₀ K of binding": {"ωB97M-V": 17.0, "PBE0-D3(BJ)": 17.6, "r²SCAN-D4": 16.8, "LC-ωPBE-D3(BJ)": 18.4}, "agreement": "The 4 methods agree in sign, and span 1.6, or 9% of ωB97M-V's value. They share the structures and the model of the water, whose errors aren't in that spread.", "in_another_continuum": {"ωB97M-V in C-PCM": 22.2}}], "free_energy's_parts_kJ_per_mol": {"ωB97M-V energy in a vacuum": -580.8, "ωB97M-V SMD solvation": 487.1, "B3LYP-D4 nuclear motion, with spin and symmetry": -3.2, "total with no outer waters": -97.0, "ωB97M-V change to the model with outer waters": 45.0, "total with 12 outer waters": -51.9}, "species": [{"species": "[Ga(C₂H₄NO₂)₂(H₂O)₂]⁺", "spin": "singlet", "coordination_number": 6, "shape": "octahedral", "opposite_each_other": ["H₂O and amine N of C₂H₄NO₂", "H₂O and carboxyl O of C₂H₄NO₂", "amine N of C₂H₄NO₂ and carboxyl O of C₂H₄NO₂"], "bonds_to_the_centre": [{"donor": "carboxyl O of C₂H₄NO₂", "B3LYP-D4_lengths_Å": [1.953, 1.964], "ωB97M-V_bond_orders": [0.47, 0.46]}, {"donor": "amine N of C₂H₄NO₂", "B3LYP-D4_lengths_Å": [2.054, 2.065], "ωB97M-V_bond_orders": [0.43, 0.42]}, {"donor": "H₂O", "B3LYP-D4_lengths_Å": [2.074, 2.079], "ωB97M-V_bond_orders": [0.35, 0.34]}], "ωB97M-V_charges_e": {"Ga": 1.29, "C₂H₄NO₂, on average": -0.37, "H₂O, on average": 0.22}, "most_positive_proton": {"on": "O", "ωB97M-V_charge_e": 0.447, "B3LYP-D4_bond_length_Å": 0.973}, "ωB97M-V_levels_eV": {"highest filled": -10.363, "lowest empty": 0.449}, "ωB97M-V_dipole_D": 20.48, "ωB97M-V_SMD_solvation_energy_kJ_per_mol": -483.9, "B3LYP-D4_zero_point_energy_kJ_per_mol": 505.9, "symmetry_number": 0.5, "searched": {"relaxations by the learned potential": 264, "constitutions ranked by DFT": 32, "forms that DFT began to relax": 9}, "its_clusters_with_outer_waters": [{"hydrogen_bonds_given_to_the_outer_waters": 7, "hydrogen_bonds_taken_from_them": 4, "ωB97M-V_charge_on_them_e": 0.27, "B3LYP-D4_bonds_to_the_centre_Å": {"carboxyl O of C₂H₄NO₂": [1.988, 2.006], "amine N of C₂H₄NO₂": [2.055, 2.072], "H₂O": [2.011, 2.027]}, "ωB97M-V_chemical_potential_less_that_with_no_outer_waters_kJ_per_mol": -32.3}]}, {"species": "C₂H₄NO₂⁻", "spin": "singlet", "most_positive_proton": {"on": "N", "ωB97M-V_charge_e": 0.298, "B3LYP-D4_bond_length_Å": 1.021}, "ωB97M-V_most_negative_donor's_charge_e": -0.8, "ωB97M-V_levels_eV": {"highest filled": -9.152, "lowest empty": 1.204}, "ωB97M-V_dipole_D": 8.14, "ωB97M-V_SMD_solvation_energy_kJ_per_mol": -314.9, "B3LYP-D4_zero_point_energy_kJ_per_mol": 174.2, "symmetry_number": 1, "searched": {"relaxations by the learned potential": 132, "constitutions ranked by DFT": 1, "forms that DFT began to relax": 1}, "its_clusters_with_outer_waters": [{"hydrogen_bonds_given_to_the_outer_waters": 0, "hydrogen_bonds_taken_from_them": 6, "ωB97M-V_charge_on_them_e": -0.44, "ωB97M-V_chemical_potential_less_that_with_no_outer_waters_kJ_per_mol": -21.5}, {"hydrogen_bonds_given_to_the_outer_waters": 0, "hydrogen_bonds_taken_from_them": 6, "ωB97M-V_charge_on_them_e": -0.46, "ωB97M-V_chemical_potential_less_that_with_no_outer_waters_kJ_per_mol": -17.7}, {"hydrogen_bonds_given_to_the_outer_waters": 0, "hydrogen_bonds_taken_from_them": 5, "ωB97M-V_charge_on_them_e": -0.42, "ωB97M-V_chemical_potential_less_that_with_no_outer_waters_kJ_per_mol": -10.9}]}, {"species": "[Ga(C₂H₄NO₂)₃]", "spin": "singlet", "coordination_number": 6, "shape": "octahedral", "opposite_each_other": ["amine N of C₂H₄NO₂ and amine N of C₂H₄NO₂", "amine N of C₂H₄NO₂ and carboxyl O of C₂H₄NO₂", "carboxyl O of C₂H₄NO₂ and carboxyl O of C₂H₄NO₂"], "bonds_to_the_centre": [{"donor": "carboxyl O of C₂H₄NO₂", "B3LYP-D4_lengths_Å": [1.994, 1.997, 2.0], "ωB97M-V_bond_orders": [0.43, 0.43, 0.42]}, {"donor": "amine N of C₂H₄NO₂", "B3LYP-D4_lengths_Å": [2.076, 2.081, 2.092], "ωB97M-V_bond_orders": [0.41, 0.41, 0.4]}], "ωB97M-V_charges_e": {"Ga": 1.23, "C₂H₄NO₂, on average": -0.41}, "most_positive_proton": {"on": "N", "ωB97M-V_charge_e": 0.352, "B3LYP-D4_bond_length_Å": 1.023}, "ωB97M-V_levels_eV": {"highest filled": -10.138, "lowest empty": 0.66}, "ωB97M-V_dipole_D": 13.93, "ωB97M-V_SMD_solvation_energy_kJ_per_mol": -250.1, "B3LYP-D4_zero_point_energy_kJ_per_mol": 559.5, "symmetry_number": 0.5, "searched": {"relaxations by the learned potential": 352, "constitutions ranked by DFT": 32, "forms that DFT began to relax": 9}, "B3LYP-D4_harmonic_wavenumbers_cm⁻¹": "34 46 61 74 79 82 130 140 153 167 200 211 232 252 276 306 314 339 449 463 470 521 528 529 584 586 591 628 638 661 734 734 738 919 920 924 945 948 951 1072 1072 1074 1109 1111 1118 1161 1165 1166 1317 1319 1321 1346 1348 1349 1377 1380 1387 1426 1427 1433 1578 1581 1589 1658 1662 1669 3084 3086 3086 3148 3148 3149 3478 3480 3481 3544 3545 3546", "B3LYP-D4_atoms_Å": "Ga 0.000 0.000 0.000; N 0.766 -1.850 -0.607; C 0.337 -2.133 -1.990; C -0.845 -1.255 -2.402; O -1.113 -0.253 -1.635; O -1.461 -1.513 -3.442; H 1.786 -1.868 -0.527; H 0.423 -2.572 0.032; H 0.069 -3.190 -2.125; H 1.161 -1.904 -2.682; N 1.526 1.076 -0.919; C 1.435 2.491 -0.510; C 0.036 2.833 0.004; O -0.737 1.837 0.266; O -0.277 4.018 0.172; H 2.446 0.691 -0.690; H 1.420 0.989 -1.933; H 2.135 2.676 0.318; H 1.697 3.171 -1.332; N -1.494 -0.713 1.253; C -1.110 -0.459 2.655; C 0.399 -0.248 2.793; O 1.052 -0.042 1.700; O 0.914 -0.255 3.917; H -2.383 -0.259 1.028; H -1.637 -1.714 1.095; H -1.595 0.464 3.004; H -1.424 -1.277 3.318", "its_clusters_with_outer_waters": [{"hydrogen_bonds_given_to_the_outer_waters": 6, "hydrogen_bonds_taken_from_them": 7, "ωB97M-V_charge_on_them_e": -0.18, "B3LYP-D4_bonds_to_the_centre_Å": {"carboxyl O of C₂H₄NO₂": [1.992, 2.019, 2.026], "amine N of C₂H₄NO₂": [2.061, 2.066, 2.067]}, "ωB97M-V_chemical_potential_less_that_with_no_outer_waters_kJ_per_mol": -22.0}], "the_first_cluster's_B3LYP-D4_atoms_Å": "Ga 0.000 0.000 0.000; N 1.026 -1.640 -0.729; C 0.467 -2.044 -2.031; C -0.897 -1.408 -2.282; O -1.214 -0.416 -1.524; O -1.623 -1.832 -3.193; H 2.025 -1.417 -0.814; H 0.924 -2.407 -0.047; H 0.375 -3.135 -2.114; H 1.126 -1.701 -2.843; N 1.210 1.345 -0.986; C 0.986 2.690 -0.438; C -0.440 2.809 0.090; O -1.024 1.698 0.380; O -0.964 3.923 0.233; H 2.197 1.064 -0.938; H 0.937 1.348 -1.981; H 1.661 2.861 0.414; H 1.167 3.477 -1.183; N -1.221 -1.014 1.322; C -0.950 -0.537 2.686; C 0.485 -0.037 2.795; O 1.103 0.185 1.690; O 0.997 0.143 3.914; H -2.212 -0.930 1.068; H -0.976 -2.012 1.262; H -1.610 0.310 2.923; H -1.115 -1.317 3.441; O 2.386 -3.279 2.970; H 2.039 -2.939 3.827; H 2.866 -2.519 2.569; O 0.021 2.050 -3.613; H 0.085 1.486 -4.398; H -0.928 2.007 -3.352; O -4.169 -0.781 -2.702; H -3.957 0.168 -2.793; H -3.317 -1.212 -2.948; O -2.593 1.688 -2.680; H -2.930 2.355 -2.036; H -2.177 0.982 -2.140; O -3.587 3.524 -0.823; H -2.736 3.840 -0.454; H -3.853 2.837 -0.169; O 3.737 -0.298 -0.881; H 4.552 -0.478 -1.372; H 3.927 -0.542 0.053; O 3.581 -1.013 1.781; H 3.933 -0.540 2.568; H 2.699 -0.592 1.675; O 1.252 -2.261 5.309; H 1.098 -1.355 4.964; H 1.865 -2.147 6.051; O 3.758 0.510 4.114; H 2.775 0.427 4.080; H 4.017 0.067 4.936; O 0.255 -3.574 1.325; H 1.024 -3.524 1.954; H 0.141 -4.514 1.122; O -3.703 1.516 1.105; H -3.917 0.628 0.738; H -2.735 1.596 0.958; O -4.046 -1.034 0.056; H -4.126 -0.976 -0.929; H -4.833 -1.514 0.352"}], "run_times": ["a search by a learned potential (OrbMol-v2, with a cheap continuum), with single points and forces by B3LYP-D4 in C-PCM water in PySCF, 2 runs (31 to 37 atoms): 905 to 1,332 s each on 16 vCPUs (AMD EPYC, Intel Xeon).", "relaxation of the likeliest forms by B3LYP-D4 in C-PCM water, in PySCF, 2 runs (28 to 31 atoms): 837 to 1,361 s each on 16 vCPUs (AMD EPYC).", "a search by a learned potential (OrbMol-v2, with a cheap continuum), with single points by B3LYP-D4 in C-PCM water in PySCF, 2 runs (3 to 9 atoms): 18 to 51 s each on 8 vCPUs (AMD EPYC).", "relaxation of the likeliest forms by B3LYP-D4 in C-PCM water, in PySCF, 2 runs (3 to 9 atoms): 17 to 30 s each on 4 vCPUs (AMD EPYC).", "vibrations by B3LYP-D4 in C-PCM water, in PySCF, 2 runs (3 to 9 atoms): 5 to 64 s each on 4 vCPUs (AMD EPYC, Intel Xeon).", "def2-TZVPD single points in PySCF, in four functionals in SMD water, and in ωB97M-V also in C-PCM and a vacuum, 2 runs (3 to 9 atoms): 11 to 126 s each on 4 vCPUs (AMD EPYC).", "def2-TZVPD single points in PySCF, in four functionals in SMD water, and in ωB97M-V also in C-PCM and a vacuum, 6 runs (25 to 31 atoms): 612 to 1,498 s each on 8 vCPUs (AMD EPYC, Intel Xeon).", "vibrations by B3LYP-D4 in C-PCM water, in PySCF, 2 runs (25 to 28 atoms): 881 to 1,741 s each on 16 vCPUs (AMD EPYC).", "a search of outer waters by a learned potential (OrbMol-v2, with a cheap continuum), 5 runs (45 to 64 atoms): 724 to 1,632 s each on 32 vCPUs (AMD EPYC, Intel Xeon).", "relaxation with outer waters by B3LYP-D4 in C-PCM water, in PySCF, 2 runs (61 to 64 atoms): 809 to 949 s each on 32 vCPUs (AMD EPYC, Intel Xeon).", "vibrations with outer waters by B3LYP-D4 in C-PCM water, in PySCF, 10 runs (45 to 64 atoms): 1,414 to 5,354 s each on 32 vCPUs (AMD EPYC, Intel Xeon).", "def2-TZVPD single points in PySCF, in three functionals in SMD water, 2 runs (61 to 64 atoms): 1,210 to 1,377 s each on 32 vCPUs (AMD EPYC).", "relaxation with outer waters by B3LYP-D4 in C-PCM water, in PySCF, 3 runs (45 atoms): 525 to 1,038 s each on 16 vCPUs (AMD EPYC).", "def2-TZVPD single points in PySCF, in three functionals in SMD water, 3 runs (45 atoms): 602 to 894 s each on 16 vCPUs (AMD EPYC)."]}